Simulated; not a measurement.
{"title": "The residual resistivity of amorphous Ru24W36C40", "composition, at.%": {"Ru": 24.3, "W": 35.7, "C": 40.0}, "series": ["The residual resistivity of amorphous Ru–W–C with Ru:W about 2:3", "The residual resistivity of amorphous Ru–W–C with about 40 at.% C"], "method": "The Kubo–Greenwood formula, summed by our own script on the levels and velocities of plane-wave PAW DFT in VASP 6.6.1, in r²SCAN, PBEsol and LDA, all on structures that PBEsol relaxed at 520 eV on 2×2×2 k-points. Each method has one self-consistent run on each cell, on 8 other inequivalent k-points, at 400 eV, with a Gaussian smearing of 0.1 eV and the PBE PAW datasets C, Ru and W. The runs have no spin, and no moments were tried. A periodic cell conducts perfectly by itself, so each one's conductivity, as a mean over directions, was summed with an added scattering rate η of 0.1 to 0.5 eV (a Lorentzian's half width), and fitted to 1/(ρ + aη) + cη. The result is the cells' mean ρ, and the extrapolation is our own. The atoms are at rest, so it leaves out phonons, as well as grain boundaries, surfaces, spin–orbit coupling and localisation beyond the cell.", "structures found by": "Three glasses of 140 atoms in a cube were quenched on the learned potential PET-MAD-XS, which has no spin, with every mass set to 40 u. Each random packing was held at 4200 K for 4 ps, cooled to 1260 K at a fixed volume, in 20 ps, and then further at zero pressure. The learned potential PET-MAD relaxed its atoms, and PBEsol then relaxed those and its volume. That is a far faster quench than any real one, and a deposited film may be less dense, differently ordered, partly crystalline or of several phases.", "our tests": "We haven't tested the size of the glass's cell, or the speed of its quench.", "lab check": "This method missed its lab check on glasses. r²SCAN (or PBEsol, for one with moments) was off by a factor of 1.5 on average, where our limit for passing is 1.35, against the measured resistivities of 14 amorphous alloys of transition metals with Si, Al or N. It was too low for 12 of them, and sevenfold too low for the richest in Si. It also put two of Ti with Si in the wrong order, among three pairs that differ only in composition. All were of two elements, only one had N, and none had Cu, Ru, Rh, Ir, B, C, O or two transition metals.", "doubts": ["Some of these results are doubtful; see the notes after them."], "results": {"r²SCAN": {"the residual resistivity, in µΩ·cm": 178, "the same from each cell alone, µΩ·cm": [160, 185, 189], "the same from η of 0.2 to 0.6 eV, µΩ·cm": 177, "states at the Fermi level, per eV and atom": 0.46}, "PBEsol": {"the residual resistivity, in µΩ·cm": 170, "the same from each cell alone, µΩ·cm": [154, 178, 178], "the same from η of 0.2 to 0.6 eV, µΩ·cm": 169, "states at the Fermi level, per eV and atom": 0.49}, "LDA": {"the residual resistivity, in µΩ·cm": 169, "the same from each cell alone, µΩ·cm": [153, 177, 177], "the same from η of 0.2 to 0.6 eV, µΩ·cm": 168, "states at the Fermi level, per eV and atom": 0.49}}, "the methods' range, as % of their mean": 5, "each element's rough share of the states at the Fermi level within the atoms' spheres, in r²SCAN, %": {"Ru": 46, "W": 47, "C": 7}, "the relaxed cells, in PBEsol": {"density, g/cm³": 13.6, "shortest and typical distance from an atom of the first element to the nearest of the second, Å": {"Ru–Ru": [2.51, 2.69], "Ru–W": [2.46, 2.66], "Ru–C": [1.89, 2.04], "W–W": [2.61, 2.77], "W–C": [1.98, 2.07], "C–C": [1.4, 2.76]}}, "the first cell": {"vectors, Å": [[11.71, 0.0, 0.0], [0.0, 11.71, 0.0], [0.0, 0.0, 11.71]], "atoms, Å": [["C", 10.15, 6.87, 3.22], ["C", 4.75, 10.46, 8.99], ["C", 2.06, 9.35, 8.23], ["C", 6.26, 7.38, 3.69], ["C", 0.91, 1.32, 9.51], ["C", 7.65, 9.72, 4.62], ["C", 4.48, 10.39, 2.48], ["C", 1.74, 9.29, 10.99], ["C", 10.84, 8.51, 0.83], ["C", 2.39, 3.53, 10.36], ["C", 10.24, 7.56, 11.66], ["C", 7.89, 8.23, 1.57], ["C", 7.44, 8.32, 10.44], ["C", 7.81, 5.16, 0.74], ["C", 9.23, 8.08, 8.36], ["C", 10.85, 0.46, 0.56], ["C", 11.63, 10.71, 6.04], ["C", 1.29, 8.3, 7.66], ["C", 6.26, 11.54, 1.0], ["C", 3.71, 6.93, 10.29], ["C", 1.2, 1.21, 3.46], ["C", 0.76, 2.4, 0.56], ["C", 1.1, 6.09, 3.12], ["C", 5.1, 4.63, 7.13], ["C", 5.6, 2.32, 1.69], ["C", 8.99, 1.18, 5.32], ["C", 5.04, 9.31, 11.55], ["C", 5.0, 10.92, 6.21], ["C", 7.97, 3.13, 7.82], ["C", 6.61, 3.86, 3.4], ["C", 2.6, 10.17, 5.44], ["C", 6.45, 1.25, 9.89], ["C", 8.99, 2.45, 11.38], ["C", 7.34, 10.54, 7.67], ["C", 8.6, 10.94, 10.82], ["C", 3.16, 3.18, 5.49], ["C", 0.26, 1.91, 6.18], ["C", 3.28, 7.07, 4.98], ["C", 4.09, 1.86, 8.03], ["C", 8.49, 6.84, 5.72], ["C", 9.97, 1.17, 8.44], ["C", 8.23, 9.7, 2.04], ["C", 11.07, 4.22, 10.26], ["C", 9.38, 10.42, 2.72], ["C", 10.89, 4.39, 7.43], ["C", 5.1, 4.08, 10.07], ["C", 7.6, 5.57, 8.83], ["C", 2.52, 4.27, 1.62], ["C", 4.34, 7.61, 7.82], ["C", 3.46, 0.56, 11.57], ["C", 11.43, 10.43, 8.97], ["C", 1.82, 5.09, 7.63], ["C", 4.85, 6.15, 1.12], ["C", 2.97, 8.5, 1.68], ["C", 10.52, 7.64, 8.77], ["C", 10.43, 3.46, 2.94], ["Ru", 6.52, 10.68, 2.81], ["Ru", 10.72, 8.83, 2.9], ["Ru", 10.45, 7.61, 5.19], ["Ru", 4.68, 6.27, 3.87], ["Ru", 9.63, 4.38, 11.69], ["Ru", 9.69, 5.2, 5.98], ["Ru", 2.97, 8.42, 6.41], ["Ru", 2.86, 2.55, 0.57], ["Ru", 1.74, 7.15, 11.07], ["Ru", 1.31, 6.78, 4.99], ["Ru", 3.03, 8.69, 3.76], ["Ru", 3.07, 2.03, 3.65], ["Ru", 7.3, 7.53, 8.73], ["Ru", 9.16, 5.29, 2.36], ["Ru", 2.7, 6.76, 8.54], ["Ru", 2.07, 11.19, 2.71], ["Ru", 8.49, 2.03, 9.44], ["Ru", 8.56, 0.67, 3.37], ["Ru", 10.31, 11.64, 10.05], ["Ru", 1.55, 10.88, 9.61], ["Ru", 2.17, 2.04, 7.16], ["Ru", 4.1, 11.16, 4.36], ["Ru", 7.66, 0.79, 11.68], ["Ru", 2.4, 4.63, 3.77], ["Ru", 8.96, 11.66, 7.18], ["Ru", 0.74, 3.86, 8.84], ["Ru", 3.35, 10.24, 0.61], ["Ru", 7.37, 5.57, 4.42], ["Ru", 11.12, 2.26, 10.82], ["Ru", 6.75, 6.53, 1.93], ["Ru", 8.37, 6.95, 11.68], ["Ru", 5.61, 6.78, 6.38], ["Ru", 7.3, 2.1, 6.19], ["Ru", 8.45, 9.79, 9.19], ["W", 1.09, 9.07, 1.32], ["W", 3.68, 5.05, 11.33], ["W", 0.67, 9.39, 4.7], ["W", 4.51, 1.47, 5.96], ["W", 3.3, 5.28, 6.13], ["W", 1.51, 0.25, 5.28], ["W", 0.02, 0.38, 7.7], ["W", 9.75, 10.49, 4.86], ["W", 5.3, 3.84, 5.13], ["W", 5.46, 2.49, 11.33], ["W", 5.37, 5.82, 8.91], ["W", 3.22, 11.0, 7.5], ["W", 8.59, 3.28, 4.12], ["W", 9.4, 4.45, 8.88], ["W", 11.3, 11.54, 2.61], ["W", 8.29, 7.97, 3.77], ["W", 5.93, 2.9, 8.49], ["W", 5.83, 0.22, 8.12], ["W", 11.53, 6.54, 1.45], ["W", 7.29, 4.85, 6.89], ["W", 7.19, 9.71, 0.22], ["W", 5.22, 11.44, 10.82], ["W", 5.63, 7.33, 11.19], ["W", 5.64, 8.98, 4.79], ["W", 11.09, 6.31, 10.3], ["W", 9.88, 10.4, 0.64], ["W", 3.59, 9.02, 9.86], ["W", 7.42, 3.26, 1.48], ["W", 4.97, 8.41, 1.95], ["W", 3.43, 4.01, 8.61], ["W", 8.21, 8.79, 6.56], ["W", 4.69, 4.19, 2.16], ["W", 6.13, 1.72, 3.62], ["W", 6.88, 11.36, 5.51], ["W", 1.19, 0.36, 0.23], ["W", 9.85, 2.08, 1.57], ["W", 11.4, 9.04, 10.47], ["W", 5.52, 9.23, 7.47], ["W", 2.96, 1.52, 9.75], ["W", 0.72, 4.05, 6.08], ["W", 10.94, 1.78, 4.33], ["W", 4.41, 0.64, 1.78], ["W", 7.11, 4.59, 10.61], ["W", 1.0, 4.46, 11.69], ["W", 2.61, 6.47, 1.79], ["W", 11.2, 5.07, 3.92], ["W", 9.93, 2.51, 6.85], ["W", 10.82, 9.26, 7.37], ["W", 0.12, 6.48, 7.46], ["W", 0.8, 3.0, 2.49]]}, "notes_on_the_results": {"doubts": ["Up to 13 of a cell's light atoms ended within 1.6 Å of another, and so are bonded to each other.", "A relaxation stopped early, with forces of up to 0.22 eV/Å and pressures of up to 0.4 GPa."]}, "run_times": ["melting and quenching, on the learned potential PET-MAD-XS, 3 runs (140 atoms): 1,362 to 1,372 s each on 4 vCPUs (AMD EPYC).", "relaxations with the learned potential PET-MAD, and not DFT, 3 runs (140 atoms): 27 to 42 s each on 4 vCPUs (AMD EPYC).", "PBEsol relaxation, in VASP, 8 runs (140 atoms): 1,150 to 3,322 s each on 32 vCPUs (AMD EPYC, Intel Xeon).", "r²SCAN single point with optical matrix elements, in VASP, 3 runs (140 atoms): 897 to 1,214 s each on 32 vCPUs (AMD EPYC).", "PBEsol single point with optical matrix elements, in VASP, 3 runs (140 atoms): 649 to 702 s each on 32 vCPUs (AMD EPYC, Intel Xeon).", "LDA single point with optical matrix elements, in VASP, 3 runs (140 atoms): 689 to 776 s each on 32 vCPUs (AMD EPYC, Intel Xeon)."]}